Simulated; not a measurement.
{"formula": "MoMnSb", "space_group": "F-43m", "property": "relaxed structure and formation energy", "method": {"name": "r²SCAN", "program": "dft", "known_error": "On magnetic metals in our tests, it missed measured formation enthalpies by 0.08 eV per atom and volumes by 2% on average."}, "notes": ["A learned potential took the relaxation's first steps, and DFT finished it. No distortion of lower symmetry was looked for, except any that an order of spins or orbitals brings, so the crystal may be unstable against one.", "The values with spin–orbit coupling rest on a further run, with no atom moved and the spins started along c. All the others leave it out.", "The hull is built from a list of measured and predicted phases of these elements, in the same method. Most of those were relaxed by a learned potential and then loosely by DFT, which in a few left the potential's cell as it was.", "In our tests the cohesive energies of 22 transition metals missed by 0.4 eV per atom on average, and a compound carries its elements' errors in proportion.", "Our list of phases has no other structure of this formula, so none was compared.", "r²SCAN can give a metal moments that are too large, or that the real one lacks, and can choose the wrong order."], "caution": "Some of these results are doubtful; see the notes after them.", "structure": {"cell": {"a": 5.889}, "sites": [["Mo", "4a", 0, 0, 0], ["Mn", "4c", 0.25, 0.25, 0.25], ["Sb", "4b", 0.5, 0.5, 0.5]], "relaxed_in": "r²SCAN", "before_relaxation": {"source": "a calculated one from the Open Quantum Materials Database", "space_group": "F-43m", "cell": {"a": 5.898}, "sites": [["Mo", "4a", 0, 0, 0], ["Mn", "4c", 0.25, 0.25, 0.25], ["Sb", "4b", 0.5, 0.5, 0.5]]}}, "values": {"formation_energy_eV_per_atom": 0.128, "energy_above_hull_meV_per_atom": 284, "cohesive_energy_eV_per_atom": 3.67, "band_gap_eV": 0.0, "states_at_fermi_level_per_eV_per_atom": 0.07, "unenhanced_sommerfeld_coefficient_mJ_per_K2_per_mol_of_atoms": 0.16, "density_g_per_cm3": 8.87, "volume_Å3_per_atom": 17.02, "magnetic_order": "antiferromagnetic", "kind_of_order_is_decided_in_this_method": true, "net_moment_μB_per_formula_unit": 0.0, "formation_energy_with_spin_orbit_eV_per_atom": 0.131, "band_gap_with_spin_orbit_eV": 0.0, "states_at_fermi_level_with_spin_orbit_per_eV_per_atom": 0.07, "dimensions_of_bonding": 3, "is_polar": false, "nearest_neighbours_Å": {"Mn–Sb": 2.55, "Mo–Mn": 2.55}, "neighbours": {"Mo": "4 Mn at 2.55 Å and 6 Sb at 2.94 Å", "Mn": "4 Mo at 2.55 Å and 4 Sb at 2.55 Å", "Sb": "4 Mn at 2.55 Å and 6 Mo at 2.94 Å"}, "lowest_mixture_of_other_formulas": [{"formula": "MnSb", "space_group": "P6_3/mmc", "share_of_atoms": 0.667, "formation_energy_eV_per_atom": -0.235, "structure_is_from": "the Materials Project"}, {"formula": "Mo", "share_of_atoms": 0.333}], "energy_above_that_mixture_meV_per_atom": 284}, "notes_on_the_results": {"notes": ["The states at the Fermi level are averaged over about 0.1 eV. Its bands overlap so little that this average may be what gives it most of them, so they and the Sommerfeld coefficient are only rough.", "The formation energy is relative to bcc Mo, antiferromagnetic δ-Mn (lower in r²SCAN than its usual form) and rhombohedral Sb.", "Any gap is under 0.05 eV, as the valence and conduction bands touch or nearly do. They are at most 0.03 eV apart.", "With spin–orbit coupling any gap is at most 0.02 eV.", "Its bands, in r²SCAN, touch or overlap only slightly, and that functional can close a real gap."]}, "run_times": {"relaxation_and_ground_state": ["The learned potential PET-OMat, first guess at the structure, which DFT may not use (3 atoms): 8 s on 4 vCPUs (AMD EPYC).", "r²SCAN single point, 12 runs: from 4 s (3 atoms, 1,024 k-points, light settings) to 1.8 min (12 atoms, 256 k-points, spin-polarised, light settings) on 4 vCPUs (AMD EPYC), summing to 6.2 min.", "r²SCAN single point (6 atoms, 2,048 k-points, spin-polarised): 58 s on 16 vCPUs (AMD EPYC).", "r²SCAN relaxation, 5 runs (3 atoms): from 36 s (16×16×16 k-mesh, 4 steps) to 2.5 min (9×9×9 k-mesh, spin-polarised, 7 steps) on 4 vCPUs, summing to 8.0 min.", "r²SCAN relaxation, 3 runs (6 atoms, spin-polarised): from 70 s (392 k-points, 6 steps) to 2.6 min (360 k-points, 8 steps) on 16 vCPUs, summing to 5.9 min.", "r²SCAN single point with band energies, 5 runs (6 atoms, 2,048 k-points, spin-polarised): from 50 s (bands at 38 k-points) to 1.8 min (bands at 743 k-points) on 16 vCPUs (AMD EPYC), summing to 6.0 min.", "r²SCAN single point with density of states (6 atoms, 196 k-points, 1,568-point k-mesh for the density of states, spin-polarised): 14 s on 16 vCPUs (AMD EPYC).", "r²SCAN+SOC single point with density of states (6 atoms, 196 k-points, 1,568-point k-mesh for the density of states): 2.0 min on 16 vCPUs (AMD EPYC).", "r²SCAN+SOC single point with band energies (6 atoms, 196 k-points, bands at 11 k-points): 5.0 min on 4 vCPUs (AMD EPYC).", "Together these used 5.3 vCPU-hours."]}}